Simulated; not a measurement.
{"formula": "Ti2V2Al", "space_group": "I4/mmm", "property": "relaxed structure and formation energy", "method": {"name": "r²SCAN", "program": "dft", "known_error": "On magnetic metals in our tests, it missed measured formation enthalpies by 0.08 eV per atom and volumes by 2% on average. Its competing phases and elements may have used any of our builds. Put on one zero, their energies agreed within 0.13 meV per atom in nine of ten, but about one magnetic run in fifty ended in another state."}, "notes": ["A learned potential took the relaxation's first steps, and DFT finished it. No distortion of lower symmetry was looked for, except any that an order of spins or orbitals brings, so the crystal may be unstable against one.", "The hull is built from a list of measured and predicted phases of these elements, in the same method. Most of those were relaxed by a learned potential and then loosely by DFT, which in a few left the potential's cell as it was.", "In our tests the cohesive energies of 22 transition metals missed by 0.4 eV per atom on average, and a compound carries its elements' errors in proportion.", "The states at the Fermi level are averaged over about 0.1 eV.", "The formation energy is relative to ω-Ti (lower in r²SCAN than its usual form), bcc V and fcc Al.", "Our list of phases has no other structure of this formula, so none was compared.", "r²SCAN can give a metal moments that are too large, or that the real one lacks, and can choose the wrong order."], "caution": "Some of these results are doubtful; see the notes after them.", "values": {"formation_energy_eV_per_atom": -0.194, "energy_above_hull_meV_per_atom": 40, "cohesive_energy_eV_per_atom": 4.65, "band_gap_eV": 0.0, "states_at_fermi_level_per_eV_per_atom": 0.83, "unenhanced_sommerfeld_coefficient_mJ_per_K2_per_mol_of_atoms": 1.95, "density_g_per_cm3": 4.84, "volume_Å3_per_atom": 15.4, "magnetic_order": "antiferromagnetic", "kind_of_order_is_decided_in_this_method": true, "net_moment_μB_per_formula_unit": 0.0, "dimensions_of_bonding": 3, "is_polar": false, "nearest_neighbours_Å": {"V–V": 2.62, "Ti–V": 2.7, "Ti–Al": 2.78}, "neighbours": {"Ti": "5 V (4 at 2.70 and 1 at 2.92 Å), 4 Al at 2.78 Å and 5 Ti (4 at 3.14 and 1 at 3.34 Å)", "V": "8 V (4 at 2.62 and 4 at 3.14 Å), 5 Ti (4 at 2.70 and 1 at 2.92 Å) and 1 Al at 3.20 Å", "Al": "8 Ti at 2.78 Å, 4 Al at 3.14 Å and 2 V at 3.20 Å"}, "lowest_mixture_of_other_formulas": [{"formula": "Ti3Al", "space_group": "P6_3/mmc", "share_of_atoms": 0.444, "formation_energy_eV_per_atom": -0.296, "structure_is_from": "the Materials Project"}, {"formula": "V3Al", "space_group": "Fm-3m", "share_of_atoms": 0.356, "formation_energy_eV_per_atom": -0.278, "structure_is_from": "our own calculations"}, {"formula": "TiV2", "space_group": "I4/mmm", "share_of_atoms": 0.2, "formation_energy_eV_per_atom": -0.016, "structure_is_from": "Alexandria"}], "energy_above_that_mixture_meV_per_atom": 40}, "structure": {"cell": {"a": 3.144, "c": 15.578}, "sites": [["Ti", "4e", 0, 0, 0.3928], ["V", "4e", 0, 0, 0.2052], ["Al", "2a", 0, 0, 0]], "relaxed_in": "r²SCAN", "before_relaxation": {"source": "a guess, made by putting other elements into another crystal's structure, and relaxing or resizing it with learned potentials", "space_group": "I4/mmm", "cell": {"a": 3.13, "c": 15.544}, "sites": [["Ti", "4e", 0, 0, 0.3912], ["V", "4e", 0, 0, 0.2078], ["Al", "2a", 0, 0, 0]]}}, "notes_on_the_results": {"notes": ["The relaxed crystal is itself among the listed phases, one built by analogy with a form of Ti₂V₂Rh.", "In its magnetic order, a distortion strains the crystal by up to 1.0%, which is averaged out in the structure that is given."]}, "run_times": {"relaxation_and_ground_state": ["The learned potential PET-OMat, first guess at the structure, which DFT may not use (5 atoms): 10 s on 4 vCPUs (AMD EPYC).", "r²SCAN single point, 18 runs: from 6 s (5 atoms, 512 k-points, light settings) to 20 s (10 atoms, 256 k-points, spin-polarised, light settings) on 4 vCPUs (AMD EPYC), summing to 3.8 min.", "r²SCAN single point, 6 runs (10 atoms): from 7 s (256 k-points, light settings) to 17 s (576 k-points, spin-polarised) on 16 vCPUs (AMD EPYC), summing to 63 s.", "r²SCAN relaxation, 3 runs (5 atoms, 576 k-points): from 13 s (5 steps) to 20 s (spin-polarised, 6 steps) on 4 vCPUs (AMD EPYC), summing to 52 s.", "r²SCAN relaxation (10 atoms, 280 k-points, spin-polarised, 8 steps): 15 s on 16 vCPUs (AMD EPYC).", "r²SCAN single point with band energies (10 atoms, 576 k-points, bands at 262 k-points, spin-polarised): 23 s on 16 vCPUs (AMD EPYC).", "Together these used 46 vCPU-minutes."]}}